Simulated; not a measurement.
{"formula": "MgNi2(PO4)2", "space_group": "C2/c", "property": "Bader charges", "method": {"name": "r²SCAN+U (U = 2.4 eV on Ni), with Bader's analysis of the density", "program": "our DFT code", "known_error": "In our tests on over 100 crystals, our DFT code's and VASP's mean charges of an element differed by 0.01 e in the median, and by about 0.3 e at most, in perchlorates, where our DFT code's match a calculation with all the electrons."}, "notes": ["Sites are numbered by element in the order of the structure's list, and are given only where an element's atoms differ by 0.05 e or more.", "A Bader charge is not an oxidation state: in a salt it's usually smaller, and in an alloy it also counts how the atoms share the space.", "Our own script averages the atoms' charges, and gives any maximum of the density on a bond between two like atoms of a non-metal or metalloid to those atoms.", "The remaining notes are on the crystal's structure and ground state.", "In our tests on oxides of divalent Mn or Ni, the gap in r²SCAN with a U was mostly too narrow, by up to 1.8 eV.", "r²SCAN+U can choose the wrong magnetic order, or give one to a crystal that really has none."], "caution": "The crystal's structure or ground state is in some doubt; see the notes after the results.", "structure": {"cell": {"a": 15.825, "b": 4.767, "c": 16.877, "beta": 117.7}, "sites": [["Mg", "8f", 0.1686, 0.1596, 0.1605], ["Ni", "4c", 0.25, 0.25, 0], ["Ni", "4e", 0, 0.099, 0.25], ["Ni", "8f", 0.0902, 0.1932, 0.4623], ["P", "8f", 0.0234, 0.3005, 0.6168], ["P", "8f", 0.218, 0.2168, 0.3677], ["O", "8f", 0.0398, 0.3775, 0.1204], ["O", "8f", 0.065, 0.1685, 0.7098], ["O", "8f", 0.0846, 0.2445, 0.9407], ["O", "8f", 0.0784, 0.1546, 0.5732], ["O", "8f", 0.1148, 0.2245, 0.3544], ["O", "8f", 0.2255, 0.3336, 0.2868], ["O", "8f", 0.2249, 0.0943, 0.5499], ["O", "8f", 0.2402, 0.4191, 0.1092]], "relaxed_in": "r²SCAN+U (U = 2.4 eV on Ni)", "starting_structure": "a calculated one from the Materials Project"}, "values": {"mean_charges_e": {"Mg": 1.79, "Ni": 1.4, "P": 3.88, "O": -1.54}, "charges_of_unlike_sites_e": {"O1": -1.56, "O2": -1.52, "O3": -1.52, "O4": -1.56, "O5": -1.49, "O6": -1.63, "O7": -1.51, "O8": -1.56}, "mean_basin_volumes_Å3": {"Mg": 5.1, "Ni": 9.7, "P": 2.7, "O": 13.9}}, "ground_state": {"method": "r²SCAN+U", "program": "our DFT code", "energy_above_hull_meV_per_atom": 37, "magnetic_order": "antiferromagnetic"}, "notes_on_the_results": {"notes": ["The remaining notes are on the crystal's structure and ground state.", "The crystal's relaxation moved far from the starting structure."]}, "run_times": {"this_property": ["Our DFT code, r²SCAN+U single point with Bader charges (104 atoms, 60 k-points, spin-polarised): 18 min on 32 vCPUs (Intel Xeon)."]}}